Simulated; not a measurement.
{"formula": "Ba4MnTaO8", "space_group": "Cmmm", "property": "band gap", "method": {"name": "HSE06, without phonons or spin–orbit coupling, but for the values that name the coupling", "program": "dft", "known_error": "In our tests on 44 magnetic insulators of 3d metals, HSE06 missed the measured gap, mostly an edge of absorption, by 0.7 eV on average, and was usually too wide."}, "notes": ["Whether the gap is direct is judged in the zone of the magnetic cell, which is twice as large as the crystal's primitive cell and folds its bands.", "Excitations within a partly filled d shell can absorb light far below this gap.", "That is with the moments along c, and is only an estimate, since a magnet's band edges may be other states in the two methods.", "The remaining notes are on the crystal's structure and ground state.", "r²SCAN+U can choose the wrong magnetic order, or give one to a crystal that really has none."], "values": {"band_gap_eV": 2.67, "gap_type": "indirect", "least_direct_gap_eV": 3.12, "band_gap_with_spin_orbit_eV": 2.67, "sizes_of_the_largest_moments_within_atomic_spheres_μB": {"Mn": 3.38}}, "structure": {"cell": {"a": 5.821, "b": 13.144, "c": 5.808}, "sites": [["Ba", "4i", 0, 0.3541, 0], ["Ba", "4j", 0, 0.1431, 0.5], ["Mn", "2a", 0, 0, 0], ["Ta", "2c", 0.5, 0, 0.5], ["O", "4i", 0, 0.1477, 0], ["O", "4j", 0, 0.3464, 0.5], ["O", "8o", 0.2592, 0, 0.2582]], "relaxed_in": "r²SCAN+U (U = 1.7 eV on Mn)", "starting_structure": "a calculated one, made by putting other elements into a structure from the Materials Project or the Crystallography Open Database and relaxing it with the learned potential PET-OMat"}, "ground_state": {"method": "r²SCAN+U", "program": "dft", "energy_above_hull_meV_per_atom": 0, "band_gap_eV": 1.24, "band_gap_with_spin_orbit_eV": 1.24, "magnetic_order": "antiferromagnetic"}, "notes_on_the_results": {"notes": ["Spin–orbit coupling doesn't change the gap in r²SCAN+U on this structure, and so is taken not to change HSE06's."]}, "run_times": {"this_property": ["HSE06 single point with band energies (28 atoms, 18 k-points, bands at 4 k-points, spin-polarised): 86 s on 16 vCPUs (AMD EPYC)."]}}